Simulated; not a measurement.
{"title": "On bare MgO(100), one Mg atom takes 2 Cl and then 2 PMe₃", "sort": "ligand addition", "process": "A model of a step in thermal atomic layer etching. Materials and reagents are varied systematically, so this pair needn't be a known or workable etch.", "surface": "bare MgO(100). The reacting atom is one of the top Mg atoms, chosen for its low coordination. It starts with 5 O as neighbours.", "notation": "Each energy is that of its equation's right side less the left, so it's negative where energy is released. What isn't in square brackets is a gas. PMe₃ is trimethylphosphine.", "series": [{"series": "On oxides, a metal atom takes 2 Cl and then 2 PMe₃", "what_changes": "the surface", "here": "bare MgO(100)"}, {"series": "On the (100) face of a rock-salt oxide, a metal atom takes 2 Cl and then 2 PMe₃", "what_changes": "the compound", "here": "MgO"}, {"series": "On bare MgO(100), one Mg atom takes 2 Cl and then 2 of a neutral base", "what_changes": "the ligand", "here": "PMe₃"}, {"series": "On bare MgO(100), one Mg atom takes 2 Cl and then one PMe₃ after another", "what_changes": "their number", "here": 2}], "method": {"slab": "The slab was cut from the bulk crystal, with 3 planes, of which the lowest is held. Its back is bare and relaxed. For this record DFT relaxed all but the 32 held atoms of the slab's 96 (Mg₄₈O₄₈), in a periodic cell of 11.87 by 11.87 Å at 90° (1.41 nm²) that is 25 Å high.", "dft": "Plane-wave PAW DFT in our DFT code, with a cutoff of 570 eV (around which the plane waves fade out), the Γ point alone, Gaussian smearing of 0.02 eV and a dipole correction. Each gas is one molecule in a box, at the same cutoff. Structures were converged on r²SCAN+rVV10's own forces, to 0.03 eV/Å unless a doubt says otherwise, by our optimiser, in which a learned potential only chooses the next point. Each energy is then a single point with a search for lower electronic states, magnetic ones included. The values in HSE06-D3(BJ), rev-vdW-DF2, RPBE and ωB97M-V are such single points on r²SCAN+rVV10's structures, and not those methods' own minima or saddles. RPBE has no dispersion term, so can put a state that dispersion binds, as it does a large adsorbed molecule, far too high.", "search": "Each changed surface was searched with the potential PET-MAD-S 1.6, learned from r²SCAN without spin, with D3(BJ) added, in 528 to 768 relaxations from random starts, short hot dynamics, ligands placed anew, hops of anions and hops of protons. Only forms in which every ligand is whole and bonded to the reacting atom, and no other metal atom has moved by over 1.6 Å, were counted. Those counts include a deeper search, from new starts and with more moves of anions, for the surface with 2 Cl and 1 PMe₃ on its Mg atom and 2 H on its O atoms, the surface with 2 Cl and 2 PMe₃ on its Mg atom and 2 H on its O atoms and the surface without its Mg atom and with 2 H in its place. Some of its starts had the Cl and OH where other ligands' searches had put them. The vacancy was also searched without the limit on moves, which gained 0.1 eV at most. Molecules' shapes and spins were searched with the learned potential OrbMol-v2. DFT relaxed the lowest one or few of each, and its own lowest is given. A lower form may exist.", "crystal": "The bulk crystal is MgO in the space group Fm-3m, relaxed in r²SCAN+rVV10, with a 8×8×8 mesh of k-points."}, "known_errors": ["This sort of step hasn't been checked against measurements on surfaces.", "A search with twice the effort and another seed led DFT to a form of one of the changed surfaces over 0.1 eV lower in 11 of 46 repeated cases (by up to 1.33 eV). Those repeats were made without any deeper search. On halides, slabs with 1.5 to 2.1 times the atoms changed 12 cases' energies by 0.076 eV on average (2.1% of their mean size), and by at most 0.22. VASP, on the same structures and where it found the same total moments, changed 26 cases' energies by 0.035 eV on average (1.3% of their mean size), and by at most 0.18. A finer k-mesh changed 24 cases' energies by 0.007 eV on average (0.2% of their mean size), and by at most 0.08.", "With two or more ligands on the atom, one search alone can miss a far lower form. ", "Molecules and crystals passed our check of the changes between like cases, against measured or tabulated enthalpies, which include the vibrations that these energies lack. r²SCAN+rVV10's mean errors, with their shares of the enthalpies' mean size, were 0.17 eV (5%) for 19 sublimations of halides, 0.10 eV (9%) for 13 gaseous dimers and adducts, 0.31 eV (33%) for 9 gas reactions that each exchange two to four F for Cl (half of it from InF₃ alone) and 0.33 eV (35%) for 4 reactions that form gaseous acetylacetonates. In the first two groups its values mostly lie above the enthalpies. On r²SCAN+rVV10's structures the four shares were 4, 8, 50 and 52% in HSE06-D3(BJ); 11, 10, 39 and 46% in rev-vdW-DF2; 43, 42, 41 and 53% in RPBE; 4, 5, 35 and 24% in ωB97M-V.", "Energies are electronic ones, extrapolated to no smearing, with no zero-point, thermal or entropy terms and no spin–orbit coupling. They hold for this slab and coverage, and the slab's size wasn't varied for this case.", "These are differences between minima. No barrier was calculated, nor any decomposition of the ligands, and each gas is the one written molecule, though some would condense or form larger ones."], "values": [{"quantity": "energy to take up the last ligand", "definition": "[the surface with 2 Cl and 1 PMe₃ on its Mg atom and 2 H on its O atoms] + PMe₃ → [the surface with 2 Cl and 2 PMe₃ on its Mg atom and 2 H on its O atoms]", "eV": {"r²SCAN+rVV10": -0.58, "HSE06-D3(BJ)": -0.67, "rev-vdW-DF2": -0.47, "RPBE": 0.32, "ωB97M-V": -0.66}, "agreement": "The 4 methods with dispersion agree on the sign, and span 0.20 eV, or 34% of r²SCAN+rVV10's value. RPBE, without dispersion, has the opposite sign to r²SCAN+rVV10."}, {"quantity": "energy for the atom to leave with its ligands", "definition": "[the surface with 2 Cl and 2 PMe₃ on its Mg atom and 2 H on its O atoms] → [the surface without its Mg atom and with 2 H in its place] + MgCl₂(PMe₃)₂", "eV": {"r²SCAN+rVV10": 2.73, "HSE06-D3(BJ)": 3.36, "rev-vdW-DF2": 2.29, "RPBE": 0.24, "ωB97M-V": 2.89}, "agreement": "The 4 methods with dispersion agree on the sign, and span 1.07 eV, or 39% of r²SCAN+rVV10's value. RPBE, without dispersion, has the same sign as r²SCAN+rVV10."}, {"quantity": "energy of the whole removal from this site", "definition": "[the starting surface] + 2 HCl + 2 PMe₃ → [the surface without its Mg atom and with 2 H in its place] + MgCl₂(PMe₃)₂", "eV": {"r²SCAN+rVV10": -1.11, "HSE06-D3(BJ)": -0.97, "rev-vdW-DF2": -0.89, "RPBE": -0.68, "ωB97M-V": -0.94}, "agreement": "The 4 methods with dispersion agree on the sign, and span 0.22 eV, or 20% of r²SCAN+rVV10's value. RPBE, without dispersion, has the same sign as r²SCAN+rVV10."}, {"quantity": "energy of the whole removal from the bulk crystal", "definition": "[one Mg atom's share of the bulk crystal] + 2 HCl + 2 PMe₃ → MgCl₂(PMe₃)₂ + H₂O", "eV": {"r²SCAN+rVV10": -0.66, "HSE06-D3(BJ)": -0.61, "rev-vdW-DF2": -0.63, "RPBE": -0.9, "ωB97M-V": -0.55}, "agreement": "The 4 methods with dispersion agree on the sign, and span 0.11 eV, or 17% of r²SCAN+rVV10's value. RPBE, without dispersion, has the same sign as r²SCAN+rVV10."}], "notes": ["In the search for the surface with 2 Cl and 1 PMe₃ on its Mg atom and 2 H on its O atoms, the learned potential met a form 0.39 eV below its own lowest, in which a ligand was no longer bonded to the reacting atom, and which DFT didn't calculate. That form was passed over, so the state may be metastable.", "In the search for the surface with 2 Cl and 2 PMe₃ on its Mg atom and 2 H on its O atoms, the learned potential met a form 0.73 eV below its own lowest, in which a ligand was no longer bonded to the reacting atom, and which DFT didn't calculate. That form was passed over, so the state may be metastable.", "With 2 Cl and 2 PMe₃, the Mg atom has moved 2.9 Å from its site, and is already partly removed."], "states": {"about": "All of these are r²SCAN+rVV10's, unless a key names another method. An atom's number is its place in the cell, and a bonded neighbour is any atom within about 1.3 times the sum of the covalent radii. A slab's gap and edges are those of the whole thin slab at its k-points, surface states and underside included, so they aren't the material's own. Where a molecule has no bound empty level, its LUMO is a state of its box. The dipole is the whole cell's, and is positive where its positive end is on top. Numbers differ from state to state. Positions are those of the reacting atom, its ligands and their bonded neighbours, or of the atoms around a vacancy, with the vacuum along +z.", "each": [{"state": "the starting surface", "formula": "Mg₄₈O₄₈", "bonded_neighbours_Å": {"Mg74": "O58 2.08, O90 2.10, O89 2.10, O85 2.10, O86 2.10"}, "bonds_that_tie_it_to_the_surface_Å": {"Mg74": [2.08, 2.1, 2.1, 2.1, 2.1]}, "bader_charges_e": {"Mg74": 1.74}, "gap_eV": {"r²SCAN+rVV10": 4.09, "HSE06-D3(BJ)": 4.89}, "band_edges_from_the_vacuum_eV": {"r²SCAN+rVV10": {"highest_filled": -5.45, "lowest_empty": -1.36}, "HSE06-D3(BJ)": {"highest_filled": -6.1, "lowest_empty": -1.22}}, "dipole_e_Å": 0.0, "positions_Å": "O58 5.91 2.96 8.12; Mg74 5.91 2.96 10.20; O85 4.43 1.48 10.24; O86 4.43 4.44 10.24; O89 7.40 1.48 10.24; O90 7.40 4.44 10.24"}, {"state": "the surface with 2 Cl and 1 PMe₃ on its Mg atom and 2 H on its O atoms", "formula": "Mg₄₈PC₃H₁₁O₄₈Cl₂", "other_starts_relaxed_by_dft_lie_higher_by_eV": [0.01], "bonded_neighbours_Å": {"Mg74": "O86 2.00, O85 2.02, Cl99 2.50, Cl97 2.52, P101 2.99", "H98": "O89 0.98", "H100": "O90 0.98"}, "bonds_that_tie_it_to_the_surface_Å": {"Mg74": [2.0, 2.02]}, "ligands'_bonds_to_metal_atoms_Å": ["Cl: Cl97–Mg74 2.52, Cl97–Mg75 2.70", "Cl: Cl99–Mg73 2.80, Cl99–Mg74 2.50", "PMe₃: P101–Mg70 2.98, P101–Mg74 2.99"], "rise_from_its_starting_place_Å": 1.13, "bader_charges_e": {"Mg74": 1.74, "Cl97": -0.84, "Cl99": -0.84, "P101": 1.53, "sum over the ligands": -1.7}, "gap_eV": {"r²SCAN+rVV10": 4.16, "HSE06-D3(BJ)": 4.95}, "dipole_e_Å": -0.28}, {"state": "the surface with 2 Cl and 2 PMe₃ on its Mg atom and 2 H on its O atoms", "formula": "Mg₄₈P₂C₆H₂₀O₄₈Cl₂", "other_starts_relaxed_by_dft_lie_higher_by_eV": [0.2, 0.64, 0.65], "bonded_neighbours_Å": {"Mg74": "O89 1.93, Cl100 2.36, Cl99 2.36, P114 2.71, P101 2.89", "H97": "O85 0.97", "H98": "O90 0.97"}, "bonds_that_tie_it_to_the_surface_Å": {"Mg74": [1.93]}, "ligands'_bonds_to_metal_atoms_Å": ["Cl: Cl99–Mg73 2.66, Cl99–Mg74 2.36", "Cl: Cl100–Mg74 2.36, Cl100–Mg78 2.66", "PMe₃: P101–Mg74 2.89, P101–Mg77 3.09", "PMe₃: P114–Mg74 2.71"], "rise_from_its_starting_place_Å": 2.15, "bader_charges_e": {"Mg74": 1.71, "Cl99": -0.87, "Cl100": -0.87, "P101": 1.53, "P114": 1.55, "sum over the ligands": -1.81}, "gap_eV": {"r²SCAN+rVV10": 4.07, "HSE06-D3(BJ)": 4.9}, "band_edges_from_the_vacuum_eV": {"r²SCAN+rVV10": {"highest_filled": -5.04, "lowest_empty": -0.97}, "HSE06-D3(BJ)": {"highest_filled": -5.77, "lowest_empty": -0.87}}, "dipole_e_Å": 0.27, "positions_Å": "Mg73 5.94 -0.14 10.29; Mg74 7.32 1.55 12.35; Mg77 8.94 -0.07 10.23; Mg78 9.01 2.93 10.29; O85 4.38 1.45 10.25; O89 7.49 1.38 10.43; O90 7.42 4.49 10.25; H97 5.03 2.10 10.56; H98 6.77 3.85 10.56; Cl99 5.77 -0.12 12.94; Cl100 9.00 3.10 12.94; P101 9.25 -0.39 13.29; C102 11.07 -0.19 13.40; C103 9.05 -2.21 13.39; C104 8.77 0.10 15.00; H105 11.54 -0.79 12.61; H106 11.45 -0.54 14.36; H107 11.32 0.86 13.26; H108 9.39 -2.60 14.36; H109 9.65 -2.67 12.61; H110 8.00 -2.46 13.25; H111 7.70 -0.10 15.14; H112 9.34 -0.48 15.73; H113 8.96 1.16 15.14; P114 5.57 3.32 13.41; C115 5.76 5.14 13.41; C116 3.75 3.13 13.39; C117 5.97 2.91 15.15; H118 5.18 5.54 12.57; H119 6.82 5.39 13.29; H120 5.38 5.58 14.33; H121 3.30 3.50 14.32; H122 3.49 2.08 13.26; H123 3.35 3.73 12.57; H124 5.36 3.51 15.84; H125 7.02 3.11 15.33; H126 5.77 1.85 15.33"}, {"state": "PMe₃", "formula": "PC₃H₉", "bader_charges_e": {"P1": 1.6}}, {"state": "the surface without its Mg atom and with 2 H in its place", "formula": "Mg₄₇H₂O₄₈", "other_starts_relaxed_by_dft_lie_higher_by_eV": [0.28], "bonded_neighbours_Å": {"H96": "O84 0.97", "H97": "O89 0.97", "O89": "H97 0.97, Mg78 2.12, Mg42 2.19, Mg74 2.20, Mg77 2.20", "O84": "H96 0.97, Mg69 2.12, Mg37 2.19, Mg70 2.20, Mg73 2.20", "O58": "Mg10 2.01, Mg42 2.04, Mg37 2.04, Mg38 2.06, Mg41 2.06", "O88": "Mg76 2.01, Mg73 2.05, Mg77 2.05, Mg41 2.10", "O85": "Mg71 2.01, Mg70 2.05, Mg74 2.05, Mg38 2.10"}, "gap_eV": {"r²SCAN+rVV10": 3.96, "HSE06-D3(BJ)": 4.78}, "dipole_e_Å": 0.04, "positions_Å": "O58 5.91 2.96 8.05; O84 4.41 1.46 10.28; O85 4.33 4.55 10.27; O88 7.50 1.37 10.27; O89 7.42 4.46 10.28; H96 5.07 2.12 10.54; H97 6.75 3.80 10.54"}, {"state": "MgCl₂(PMe₃)₂", "formula": "MgP₂C₆H₁₈Cl₂", "bonded_neighbours_Å": {"Mg1": "Cl2 2.27, Cl3 2.27, P17 2.59, P4 2.59"}, "bader_charges_e": {"Mg1": 1.68, "Cl2": -0.88, "Cl3": -0.87, "P4": 1.56, "P17": 1.56}, "homo_lumo_gap_eV": {"r²SCAN+rVV10": 5.37, "HSE06-D3(BJ)": 5.79}, "positions_Å": "Mg1 8.86 9.71 9.23; Cl2 9.28 10.15 11.42; Cl3 7.32 8.54 8.05; P4 11.00 8.38 8.61; C5 10.76 6.79 9.47; C6 11.30 7.87 6.88; C7 12.63 8.93 9.20; H8 9.84 6.33 9.11; H9 11.60 6.12 9.29; H10 10.66 6.98 10.54; H11 11.58 8.74 6.28; H12 10.38 7.46 6.48; H13 12.10 7.13 6.82; H14 13.39 8.15 9.07; H15 12.94 9.83 8.66; H16 12.55 9.18 10.26; P17 8.35 12.09 8.36; C18 6.71 12.44 9.06; C19 9.34 13.52 8.91; C20 8.10 12.38 6.57; H21 6.76 12.38 10.15; H22 6.01 11.68 8.71; H23 6.35 13.43 8.76; H24 8.86 14.46 8.65; H25 10.33 13.48 8.45; H26 9.47 13.45 9.99; H27 7.66 13.36 6.39; H28 7.45 11.61 6.18; H29 9.06 12.32 6.05"}, {"state": "HCl", "formula": "HCl", "bonded_neighbours_Å": {"H1": "Cl2 1.28"}, "bader_charges_e": {"H1": 0.29, "Cl2": -0.29}}, {"state": "H₂O", "formula": "H₂O", "bonded_neighbours_Å": {"H1": "O2 0.96"}, "bader_charges_e": {"H1": 0.57, "O2": -1.14}}]}, "run_times": ["r²SCAN+rVV10 relaxation in our DFT code, with the learned potential PET-MAD choosing the steps, 13 runs (96 to 126 atoms): 30 to 209 s each on 16 vCPUs (AMD EPYC, Intel Xeon).", "r²SCAN+rVV10 single point in our DFT code, with a search for lower electronic states, 13 runs (96 to 126 atoms): 42 to 178 s each on 16 vCPUs (AMD EPYC, Intel Xeon, Intel Xeon 6975P-C).", "search for low forms with the learned potential PET-MAD and D3(BJ), 20 runs (97 to 126 atoms): 858 to 2,909 s each on 16 vCPUs (AMD EPYC, Intel Xeon).", "search for low forms with the learned potential PET-MAD and D3(BJ) (96 atoms): 1,757 s on 32 vCPUs (AMD EPYC).", "rev-vdW-DF2 single point in our DFT code, with a search for lower electronic states, 5 runs (96 to 126 atoms): 24 to 104 s each on 16 vCPUs (AMD EPYC, Intel Xeon, Intel Xeon 6975P-C).", "RPBE single point in our DFT code, with a search for lower electronic states, 5 runs (96 to 126 atoms): 19 to 70 s each on 16 vCPUs (AMD EPYC, Intel Xeon).", "HSE06-D3(BJ) single point in our DFT code, with a search for lower electronic states, 3 runs (96 to 126 atoms): 13 to 16 s each on one H100.", "ωB97M-V single point in our DFT code, with a search for lower electronic states, 3 runs (96 to 97 atoms): 21 to 29 s each on one H200.", "ωB97M-V single point in our DFT code, with a search for lower electronic states, 2 runs (113 to 126 atoms): 30 s each on one H100.", "search for a molecule's low forms with the learned potential OrbMol-v2, 4 runs (2 to 29 atoms): 8 to 120 s each on 8 vCPUs (AMD EPYC).", "r²SCAN+rVV10 relaxation of a molecule in our DFT code, with the learned potential OrbMol-v2 choosing the steps, 4 runs (2 to 29 atoms): 13 to 124 s each on 16 vCPUs (AMD EPYC, Intel Xeon).", "r²SCAN+rVV10 single point of a molecule in our DFT code, with a search for lower electronic states, 3 runs (2 to 13 atoms): 32 to 38 s each on 8 vCPUs (AMD EPYC).", "rev-vdW-DF2 single point of a molecule in our DFT code, with a search for lower electronic states, 3 runs (2 to 13 atoms): 18 to 22 s each on 8 vCPUs (AMD EPYC).", "RPBE single point of a molecule in our DFT code, with a search for lower electronic states, 3 runs (2 to 13 atoms): 9 to 13 s each on 8 vCPUs (AMD EPYC).", "HSE06-D3(BJ) single point of a molecule in our DFT code, with a search for lower electronic states, 3 runs (2 to 13 atoms): 17 to 32 s each on 8 vCPUs (AMD EPYC).", "ωB97M-V single point of a molecule in our DFT code, with a search for lower electronic states, 3 runs (2 to 13 atoms): 60 to 83 s each on 8 vCPUs (AMD EPYC).", "HSE06-D3(BJ) single point in our DFT code, with a search for lower electronic states, 2 runs (97 atoms): 15 to 19 s each on one H200.", "r²SCAN+rVV10 single point of a molecule in our DFT code, with a search for lower electronic states (29 atoms): 67 s on 16 vCPUs (AMD EPYC).", "rev-vdW-DF2 single point of a molecule in our DFT code, with a search for lower electronic states (29 atoms): 116 s on 16 vCPUs (Intel Xeon).", "RPBE single point of a molecule in our DFT code, with a search for lower electronic states (29 atoms): 36 s on 16 vCPUs (Intel Xeon).", "HSE06-D3(BJ) single point of a molecule in our DFT code, with a search for lower electronic states (29 atoms): 175 s on 16 vCPUs (AMD EPYC).", "ωB97M-V single point of a molecule in our DFT code, with a search for lower electronic states (29 atoms): 695 s on 16 vCPUs (AMD EPYC 9755).", "r²SCAN+rVV10 single point of the bulk crystal in our DFT code, with a search for lower electronic states (2 atoms): 5 s on 16 vCPUs (AMD EPYC).", "rev-vdW-DF2 single point of the bulk crystal in our DFT code, with a search for lower electronic states (2 atoms): 4 s on 16 vCPUs (AMD EPYC).", "RPBE single point of the bulk crystal in our DFT code, with a search for lower electronic states (2 atoms): 4 s on 16 vCPUs (AMD EPYC).", "HSE06-D3(BJ) single point of the bulk crystal in our DFT code, with a search for lower electronic states (2 atoms): 14 s on one H200.", "ωB97M-V single point of the bulk crystal in our DFT code, with a search for lower electronic states (2 atoms): 16 s on one H100."]}